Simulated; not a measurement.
{"material": "amorphous SiO₂/largely crystalline HfO₂ with an oxide layer of 75% Pa and 25% Ga", "family": "dipole layers between amorphous silica and largely crystalline hafnia", "design": {"dopant": "Pa", "codopant": "Ga", "share": 25}, "added_cations_1e14_per_cm2": {"Ga": 1.81, "Pa": 5.44}, "method": "Learned potentials made this structure. NEP89 quenched the two films, and PET-MAD relaxed them, and then, with every mass set to 25 u, melted the middle of the stack at 5000 K, held it at 3200 K for 4.5 ps, cooled it to 1400 K in 9 ps and then to 100 K, and relaxed it. r²SCAN at 500 eV (PAW, Γ point, dipole correction) then relaxed it for up to 12 steps, towards 0.12 eV/Å. Atoms tagged 0 stayed where the potentials put them, and those tagged 2 moved as one body. The undoped stacks' and crystalline oxides' values were calculated beforehand in the DFT code, with the same PAW files. A threshold shift is the vacuum step of a blank, which is the same stack with a layer of HfO₂, less this stack's.", "check_against_measurements": "This method missed its check: for six elements, differences between mean shifts were 0.32 V off, where 0.25 was allowed and predicting no change gives 0.44. That supports a large change's direction, and not its size. The other quantities are unchecked. No measured shift was compared for Ga. No measured shift was compared for Pa.", "limits": "There is no silicon channel, gate metal or fixed charge, and the layer was put at the interface by hand. The potentials have no explicit long-range electrostatics. PET-MAD's energies favour large dipoles more than r²SCAN's do, so it probably exaggerates differences between layers. The slab's free faces can set its gap. The melt's height is fixed by an assumed volume for each oxide, which the added thickness mostly repeats.", "note": "This is one small glass. Its step scatters from glass to glass by 0.6 to 1.2 V, depending on the layer, so only the mean of many is a prediction. A state's shares are as the DFT code divides it among the atoms, and another division would give other shares.", "zero_of_the_shifts": "The blank only adds HfO₂ to HfO₂, which should shift nothing, yet its vacuum step lies 0.26 ± 0.05 V from that of the stack with no layer, for an unknown cause. So the zero of these shifts is unsure by about that much, and those from the blank were mostly more negative than the measured ones. This layer's mean shift is negative from the blank and positive from the stack with no layer, so the calculation doesn't show which way it moves a threshold.", "threshold_shift_of_all_cells_V": {"mean": -0.136, "standard_error": 0.065, "cells": 128, "mean_from_the_stack_with_no_layer": 0.129}, "r2SCAN": {"vacuum_step_hafnia_less_silica_eV": -1.507, "slab_gap_eV": 2.575, "highest_filled_state_shares": {"Si": 0.0, "O": 0.93, "Hf": 0.06, "Ga": 0.0, "Pa": 0.01}, "lowest_empty_state_shares": {"Si": 0.0, "O": 0.09, "Hf": 0.01, "Ga": 0.0, "Pa": 0.9}, "threshold_shift_V": -0.094, "largest_force_left_eV_per_angstrom": 0.075, "dopants": {"Ga": {"effective_coordination_number": 4.01, "oxygen_bond_angstrom": 1.87, "share_of_its_oxygens_on_Si": 0.44, "share_of_its_oxygens_on_Hf": 0.56}, "Pa": {"effective_coordination_number": 5.1, "oxygen_bond_angstrom": 2.164, "share_of_its_oxygens_on_Si": 0.24, "share_of_its_oxygens_on_Hf": 0.76}}, "Si_O_Si_bridges": 42, "oxygens_on_one_Si": 13, "O_O_bonds": 0}, "structure_from_the_learned_potentials": {"cell_angstrom": [10.5, 10.5, 30.0], "elements": "Si Si Si Si O Si O O O O O O O O Si O Si O O O O Si Si O Si O Si Si O Si O Si O O Si O O Si Si O Si O O O Si O Si O O O O O O O O Si O O O Si O O O O O O Si O O O Si O O O O Hf Hf Hf O O Hf O Hf O Hf O O Hf O O Hf Hf O O Hf Hf O O Hf Hf O O O O Hf O O Hf O Hf O O Hf O O O O O O O Hf O O O O Hf Hf O O O O O Hf Hf O O O O O O O O Hf Hf O Ga Ga O O O O O O O Pa O Pa O O Pa O O O Pa O O O Pa Pa O", "tags": "10110101010010101001100110010000001010010001110011011111001011010101111012222222211112211112212111111122111221212121221211121121221112221212222211111111111111111111111111", "positions_angstrom": [[6.006, 1.192, 10.944], [0.029, 0.477, 6.444], [4.017, 2.793, 12.17], [1.408, 0.989, 10.126], [0.359, 4.674, 5.805], [10.134, 3.522, 10.95], [9.82, 3.483, 7.827], [7.319, 0.636, 11.762], [0.684, 6.24, 8.015], [7.07, 8.536, 11.509], [0.181, 1.954, 5.793], [3.672, 9.9, 8.097], [10.213, 7.392, 10.292], [10.15, 7.222, 5.816], [4.926, 3.69, 9.699], [7.643, 7.976, 5.894], [10.332, 6.052, 9.394], [6.54, 6.491, 7.692], [8.519, 3.264, 5.524], [5.523, 0.095, 9.837], [1.531, 8.335, 11.844], [5.299, 6.483, 8.704], [2.772, 0.63, 7.495], [2.757, 2.634, 13.136], [8.12, 9.756, 11.388], [7.267, 3.893, 7.746], [9.726, 9.904, 8.965], [2.445, 3.267, 14.586], [4.418, 3.445, 8.196], [9.18, 8.419, 6.321], [9.658, 9.838, 5.645], [4.358, 3.107, 6.625], [4.987, 6.878, 5.613], [2.139, 1.494, 8.723], [7.629, 2.232, 15.945], [1.559, 10.446, 6.653], [5.368, 9.003, 16.566], [0.732, 6.16, 6.385], [6.57, 6.749, 6.104], [5.256, 7.978, 9.326], [3.713, 6.039, 6.276], [9.44, 8.628, 7.94], [3.912, 6.239, 7.88], [4.1, 6.662, 16.407], [4.451, 9.417, 9.499], [4.984, 3.936, 12.77], [8.556, 4.02, 8.701], [9.779, 0.637, 7.889], [4.862, 1.413, 12.068], [10.218, 6.818, 12.938], [2.232, 6.563, 5.883], [0.48, 2.178, 10.661], [5.395, 5.29, 9.831], [9.485, 9.238, 12.112], [6.097, 2.632, 10.145], [10.484, 7.921, 11.815], [7.074, 5.351, 5.453], [8.817, 5.601, 9.024], [8.711, 3.297, 10.137], [9.993, 3.36, 6.216], [0.419, 4.824, 10.302], [2.335, 0.51, 11.353], [3.708, 4.437, 5.928], [0.592, 10.095, 9.784], [3.584, 1.677, 6.536], [9.864, 3.784, 12.502], [7.146, 3.866, 6.122], [3.666, 3.357, 10.675], [3.68, 9.008, 10.861], [8.42, 10.018, 9.838], [2.539, 9.578, 12.182], [5.812, 2.971, 5.892], [1.497, 4.602, 14.354], [0.644, 6.679, 24.494], [7.647, 6.679, 24.487], [4.147, 0.06, 23.016], [5.896, 2.725, 24.117], [7.646, 0.062, 23.018], [5.896, 4.195, 22.724], [9.398, 6.724, 22.531], [9.395, 2.724, 24.123], [7.279, 0.646, 15.878], [5.793, 1.157, 20.249], [0.358, 7.463, 16.867], [2.435, 1.463, 20.339], [5.898, 6.723, 22.531], [9.397, 4.196, 22.732], [3.994, 8.382, 15.112], [8.901, 8.508, 15.246], [3.004, 3.337, 19.954], [4.145, 9.785, 18.091], [7.647, 5.31, 23.014], [7.642, 3.872, 24.544], [0.666, 0.286, 20.89], [0.647, 5.312, 23.019], [7.557, 4.086, 18.873], [9.142, 0.824, 18.665], [6.26, 10.318, 18.822], [9.314, 6.494, 20.307], [0.368, 2.006, 16.868], [1.501, 10.03, 13.618], [0.792, 2.897, 21.069], [2.393, 1.476, 22.534], [2.395, 9.448, 22.733], [9.806, 1.766, 20.452], [0.634, 5.594, 20.784], [4.024, 6.096, 20.865], [0.644, 0.062, 23.019], [5.898, 1.472, 22.534], [5.803, 7.073, 17.363], [2.392, 6.727, 22.536], [7.749, 0.387, 20.875], [4.146, 5.311, 23.015], [9.235, 2.451, 15.919], [4.148, 6.677, 24.489], [2.067, 7.422, 14.899], [9.395, 9.447, 22.728], [4.147, 3.87, 24.542], [5.016, 7.978, 19.072], [5.897, 9.445, 22.727], [5.863, 6.678, 20.426], [4.098, 0.322, 21.016], [7.583, 5.423, 20.866], [0.646, 1.43, 24.494], [1.035, 4.106, 17.289], [8.922, 6.787, 16.461], [2.396, 2.724, 24.119], [2.618, 9.093, 19.25], [7.645, 9.121, 24.544], [0.643, 9.122, 24.545], [7.666, 7.943, 20.293], [6.517, 2.922, 20.035], [1.281, 4.048, 19.422], [2.395, 7.975, 24.121], [4.147, 9.119, 24.543], [0.646, 3.872, 24.547], [0.003, 8.052, 19.919], [7.646, 1.43, 24.493], [6.075, 8.583, 14.267], [4.145, 1.428, 24.488], [2.396, 4.197, 22.73], [9.396, 1.476, 22.537], [5.897, 7.973, 24.117], [9.395, 7.974, 24.117], [3.779, 9.192, 13.234], [10.315, 5.126, 13.596], [7.212, 9.37, 15.576], [8.873, 5.965, 18.393], [3.699, 4.002, 15.348], [1.748, 2.139, 15.483], [0.152, 0.02, 16.634], [9.429, 3.544, 19.416], [4.32, 6.582, 13.762], [6.967, 6.036, 16.031], [1.783, 5.832, 16.316], [6.72, 6.016, 13.032], [5.697, 4.826, 14.507], [3.982, 1.11, 18.765], [6.092, 5.6, 18.721], [8.306, 9.576, 19.124], [2.135, 5.996, 18.634], [6.89, 3.097, 14.758], [2.891, 9.497, 16.408], [5.49, 7.596, 12.395], [9.842, 5.492, 15.336], [7.614, 8.293, 17.406], [7.141, 3.004, 17.303], [2.142, 7.399, 20.211], [0.673, 9.16, 15.263], [1.043, 1.93, 18.797]]}, "structure_after_r2SCAN": {"cell_angstrom": [10.5, 10.5, 30.0], "elements": "Si Si Si Si O Si O O O O O O O O Si O Si O O O O Si Si O Si O Si Si O Si O Si O O Si O O Si Si O Si O O O Si O Si O O O O O O O O Si O O O Si O O O O O O Si O O O Si O O O O Hf Hf Hf O O Hf O Hf O Hf O O Hf O O Hf Hf O O Hf Hf O O Hf Hf O O O O Hf O O Hf O Hf O O Hf O O O O O O O Hf O O O O Hf Hf O O O O O Hf Hf O O O O O O O O Hf Hf O Ga Ga O O O O O O O Pa O Pa O O Pa O O O Pa O O O Pa Pa O", "tags": "10110101010010101001100110010000001010010001110011011111001011010101111012222222211112211112212111111122111221212121221211121121221112221212222211111111111111111111111111", "positions_angstrom": [[5.94, 1.265, 10.985], [0.029, 0.477, 6.444], [3.954, 2.931, 12.205], [1.377, 1.049, 10.119], [0.359, 4.674, 5.805], [10.107, 3.578, 10.972], [9.82, 3.483, 7.827], [7.296, 0.732, 11.744], [0.684, 6.24, 8.015], [6.987, 8.658, 11.567], [0.181, 1.954, 5.793], [3.672, 9.9, 8.097], [10.193, 7.454, 10.255], [10.15, 7.222, 5.816], [4.895, 3.719, 9.696], [7.643, 7.976, 5.894], [10.319, 6.084, 9.388], [6.54, 6.491, 7.692], [8.519, 3.264, 5.524], [5.431, 0.125, 9.933], [1.448, 8.403, 11.875], [5.299, 6.483, 8.704], [2.772, 0.63, 7.495], [2.661, 2.805, 13.153], [8.07, 9.839, 11.366], [7.267, 3.893, 7.746], [9.726, 9.904, 8.965], [2.288, 3.474, 14.577], [4.418, 3.445, 8.196], [9.18, 8.419, 6.321], [9.658, 9.838, 5.645], [4.358, 3.107, 6.625], [4.987, 6.878, 5.613], [2.139, 1.494, 8.723], [7.368, 2.466, 15.958], [1.559, 10.446, 6.653], [4.991, 9.285, 16.595], [0.732, 6.16, 6.385], [6.57, 6.749, 6.104], [5.231, 7.985, 9.343], [3.713, 6.039, 6.276], [9.44, 8.628, 7.94], [3.912, 6.239, 7.88], [3.818, 6.893, 16.441], [4.411, 9.418, 9.513], [4.85, 4.127, 12.815], [8.556, 4.02, 8.701], [9.779, 0.637, 7.889], [4.836, 1.564, 12.144], [10.05, 6.885, 12.879], [2.232, 6.563, 5.883], [0.473, 2.244, 10.674], [5.396, 5.295, 9.82], [9.437, 9.32, 12.083], [6.06, 2.668, 10.149], [10.404, 7.983, 11.788], [7.074, 5.351, 5.453], [8.817, 5.601, 9.024], [8.699, 3.321, 10.15], [9.993, 3.36, 6.216], [0.397, 4.879, 10.333], [2.318, 0.588, 11.35], [3.708, 4.437, 5.928], [0.57, 10.14, 9.81], [3.584, 1.677, 6.536], [9.817, 3.841, 12.528], [7.146, 3.866, 6.122], [3.629, 3.425, 10.683], [3.6, 9.01, 10.858], [8.392, 10.031, 9.813], [2.423, 9.671, 12.191], [5.812, 2.971, 5.892], [1.306, 4.792, 14.392], [0.056, 7.058, 24.531], [7.06, 7.058, 24.524], [3.559, 0.439, 23.053], [5.308, 3.104, 24.154], [7.059, 0.441, 23.055], [5.309, 4.574, 22.761], [8.811, 7.102, 22.568], [8.808, 3.103, 24.16], [7.036, 0.885, 15.897], [5.245, 1.48, 20.268], [0.098, 7.638, 16.825], [1.869, 1.79, 20.379], [5.31, 7.102, 22.568], [8.81, 4.574, 22.77], [3.74, 8.593, 15.107], [8.696, 8.749, 15.251], [2.478, 3.647, 19.974], [3.726, 10.046, 18.123], [7.059, 5.689, 23.051], [7.055, 4.251, 24.581], [0.086, 0.655, 20.924], [0.059, 5.691, 23.056], [7.052, 4.392, 18.836], [8.637, 1.096, 18.753], [5.745, 10.619, 18.865], [8.736, 6.786, 20.33], [0.135, 2.302, 16.828], [1.409, 10.124, 13.628], [0.254, 3.245, 21.084], [1.806, 1.854, 22.571], [1.808, 9.827, 22.77], [9.234, 2.146, 20.505], [0.107, 5.965, 20.808], [3.442, 6.46, 20.887], [0.057, 0.441, 23.057], [5.311, 1.851, 22.571], [5.506, 7.382, 17.392], [1.805, 7.105, 22.573], [7.166, 0.711, 20.917], [3.559, 5.69, 23.052], [8.97, 2.721, 15.949], [3.56, 7.056, 24.526], [1.814, 7.642, 14.932], [8.808, 9.826, 22.765], [3.56, 4.249, 24.579], [4.609, 8.265, 19.061], [5.31, 9.823, 22.764], [5.308, 6.963, 20.442], [3.531, 0.681, 21.052], [7.02, 5.744, 20.898], [0.058, 1.808, 24.532], [0.73, 4.375, 17.286], [8.644, 7.028, 16.434], [1.809, 3.103, 24.157], [2.172, 9.316, 19.269], [7.057, 9.5, 24.581], [0.056, 9.501, 24.582], [7.115, 8.229, 20.299], [6.023, 3.217, 19.987], [0.771, 4.38, 19.431], [1.808, 8.353, 24.158], [3.559, 9.498, 24.58], [0.059, 4.251, 24.584], [-0.627, 8.374, 19.894], [7.059, 1.808, 24.53], [5.878, 8.803, 14.332], [3.558, 1.807, 24.526], [1.809, 4.576, 22.768], [8.808, 1.854, 22.574], [5.309, 8.352, 24.154], [8.808, 8.352, 24.154], [3.702, 9.367, 13.209], [10.125, 5.24, 13.615], [6.993, 9.607, 15.607], [8.392, 6.264, 18.398], [3.515, 4.228, 15.354], [1.568, 2.365, 15.486], [-0.091, 0.325, 16.614], [8.907, 3.925, 19.479], [4.172, 6.812, 13.825], [6.673, 6.28, 16.097], [1.55, 6.072, 16.336], [6.518, 6.232, 13.12], [5.494, 5.038, 14.552], [3.456, 1.37, 18.77], [5.587, 5.877, 18.739], [7.806, 9.882, 19.215], [1.643, 6.297, 18.686], [6.674, 3.313, 14.742], [2.526, 9.71, 16.377], [5.353, 7.808, 12.435], [9.582, 5.715, 15.326], [7.299, 8.619, 17.363], [6.803, 3.26, 17.274], [1.563, 7.691, 20.263], [0.459, 9.418, 15.297], [0.512, 2.273, 18.819]]}, "run_times": ["melt and quench of 2 cells with the learned potential PET-MAD, 64 runs (170 atoms): 2,707 to 6,638 s each on 4 vCPUs (AMD EPYC, Intel Xeon).", "r²SCAN relaxation, 128 runs (170 atoms): 291 to 1,567 s each on 16 vCPUs (AMD EPYC, Intel Xeon).", "HSE06 single point, 4 runs (170 atoms): 476 to 1,054 s each on 16 vCPUs (AMD EPYC, Intel Xeon)."]}